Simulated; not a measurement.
{"formula": "K3La(PO4)2", "space_group": "P2_1/m", "property": "dielectric response", "method": {"name": "r²SCAN perturbation theory, at 0 K", "program": "dft", "known_error": "In our tests against measurements, in r²SCAN, electronic permittivities of main-group and closed-shell compounds were typically 4% too high (65 crystals)."}, "notes": ["The indices and the reflectance, at normal incidence, hold well below the gap and above the vibrations, and the polarisability is by Clausius and Mossotti's relation. A single permittivity is a mean over directions, and the single index and the reflectance follow from the mean electronic permittivity. The principal indices are listed lowest first, and the birefringence is their spread.", "Tensors have x along a and y in the plane of a and b, and a Born tensor is that of the atom at its site's listed position, with a row for each direction of the field. An element's sites are numbered in the structure's order.", "The listed frequencies are harmonic, at Γ and transverse, with each degenerate set given once, and a negative one is imaginary. Stability away from Γ wasn't calculated.", "The remaining notes are on the crystal's structure and ground state.", "The gap in r²SCAN is typically 20 to 30% too narrow, by our tests."], "caution": "Some of these results are doubtful; see the notes after them.", "values": {"static_permittivity": null, "electronic_permittivity": 2.74, "ionic_permittivity": null, "refractive_index": 1.66, "principal_refractive_indices": [1.628, 1.668, 1.673], "birefringence": 0.045, "reflectance_below_the_gap": 0.061, "electronic_polarisability_Å3_per_formula_unit": 17.9, "static_permittivity_tensor": null, "electronic_permittivity_tensor": [[2.65, 0, 0.01], [0, 2.78, 0], [0.01, 0, 2.8]], "born_charges_e": [{"site": "K1", "mean": 1.24, "tensor": [[1.37, 0, 0.07], [0, 1.16, 0], [0.06, 0, 1.19]]}, {"site": "K2", "mean": 1.19, "tensor": [[1.19, 0, 0.01], [0, 1.18, 0], [0.03, 0, 1.19]]}, {"site": "K3", "mean": 1.21, "tensor": [[1.36, 0, 0.04], [0, 1.14, 0], [0.02, 0, 1.14]]}, {"site": "La", "mean": 4.11, "tensor": [[3.49, 0, 0.09], [0, 4.3, 0], [0.14, 0, 4.54]]}, {"site": "P1", "mean": 3.1, "tensor": [[2.51, 0, -0.01], [0, 3.5, 0], [-0.3, 0, 3.29]]}, {"site": "P2", "mean": 3.63, "tensor": [[3.38, 0, -0.02], [0, 3.77, 0], [0.11, 0, 3.74]]}, {"site": "O1", "mean": -1.7, "tensor": [[-1.57, 0, -0.18], [0, -1.23, 0], [-0.02, 0, -2.3]]}, {"site": "O2", "mean": -1.68, "tensor": [[-1.84, 0, 0.13], [0, -1.45, 0], [0.23, 0, -1.75]]}, {"site": "O3", "mean": -1.92, "tensor": [[-1.48, 0, 0.55], [0, -1.33, 0], [0.65, 0, -2.96]]}, {"site": "O4", "mean": -1.69, "tensor": [[-2.4, 0, 0.05], [0, -1.31, 0], [-0.02, 0, -1.35]]}, {"site": "O5", "mean": -1.77, "tensor": [[-1.46, 0.04, 0.06], [0.09, -2.31, 0.58], [0.05, 0.6, -1.54]]}, {"site": "O6", "mean": -1.98, "tensor": [[-1.55, 0.57, -0.42], [0.76, -2.56, 0.86], [-0.5, 0.78, -1.83]]}], "infrared_active_frequencies_cm-1": [-52, 95, 97, 100, 113, 113, 125, 137, 143, 147, 161, 163, 170, 171, 177, 197, 201, 201, 208, 210, 232, 388, 400, 402, 447, 537, 539, 559, 571, 573, 582, 929, 952, 958, 1000, 1014, 1020, 1074, 1095], "permittivity_that_each_adds": null, "other_optical_frequencies_cm-1": [68, 74, 84, 96, 104, 109, 119, 119, 129, 133, 140, 147, 147, 156, 159, 170, 173, 174, 191, 197, 197, 216, 218, 230, 403, 406, 414, 430, 551, 552, 561, 567, 579, 600, 928, 959, 960, 977, 1015, 1017, 1038, 1102], "highest_polar_longitudinal_frequency_cm-1": 1123}, "structure": {"cell": {"a": 7.483, "b": 5.66, "c": 9.66, "beta": 90.86}, "sites": [["K", "2e", 0.0095, 0.25, 0.1898], ["K", "2e", 0.3003, 0.25, 0.9165], ["K", "2e", 0.8614, 0.25, 0.5956], ["La", "2e", 0.5081, 0.25, 0.2931], ["P", "2e", 0.2971, 0.25, 0.5749], ["P", "2e", 0.7394, 0.25, 0.9153], ["O", "2e", 0.2149, 0.25, 0.4268], ["O", "2e", 0.5027, 0.25, 0.5609], ["O", "2e", 0.6827, 0.25, 0.0689], ["O", "2e", 0.9419, 0.25, 0.9013], ["O", "4f", 0.2376, 0.0268, 0.6536], ["O", "4f", 0.3403, 0.5275, 0.1566]], "relaxed_in": "r²SCAN", "starting_structure": "a calculated one from the Materials Project"}, "ground_state": {"method": "r²SCAN", "program": "dft", "energy_above_hull_meV_per_atom": 0, "magnetic_order": "none"}, "notes_on_the_results": {"notes": ["The static permittivity is too unsure to count as a result. A vibration at Γ is imaginary, at 52i cm⁻¹, so in r²SCAN the crystal would distort, unless zero-point motion or heat holds it. The ions' response holds only at a minimum. Moving the atoms along the vibration at 52i cm⁻¹ would lower the space group to P2_1. From the electrons and the real vibrations alone, the static permittivity would be 9.70 along b, and from 7.18 to 9.51 in the plane of a and c, with a mean of 8.80. That leaves out a polar vibration that came out imaginary or at zero, so a real crystal's value may be far higher for a field along that vibration's dipole.", "The lowest optical vibration's kinetic energy is 72% O and 15% La, and the highest one's 56% O and 44% P.", "By site, the lowest vibration's kinetic energy is 48% O2, 18% O5 and 15% La.", "The structure's symmetry forbids piezoelectricity."]}, "run_times": {"this_property": ["r²SCAN DFPT Γ-point phonons, permittivity and Born charges with their ground state (28 atoms, 24 k-points, further k-points of its own for the field's response): 1.7 min on 16 vCPUs (Intel Xeon)."]}}